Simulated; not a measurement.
{"formula": "CdIrBr6", "space_group": "C2/m", "property": "magnetic ground state among collinear orders", "method": {"name": "r²SCAN+rVV10", "program": "The DFT code, and the DFT code for spin–orbit coupling, in r²SCAN's locally collinear form", "known_error": "On insulators without a U in our tests, it told rightly whether a magnet has a net moment or is an antiferromagnet in 124 of 135, missed measured ordered moments by 0.4 μB on average, and gave an order to 9 of 22 that really have none. Its competing phases and elements may have used any of our builds. Put on one zero, their energies agreed within 0.13 meV per atom in nine of ten, but about one magnetic run in fifty ended in another state."}, "notes": ["The moments are spins alone, and a site's is that within a sphere whose radius is about 0.4 of its atom's shortest bond. That holds only a third to three quarters of a 4d or 5d ion's spin.", "A label such as Br1 counts that element's sites, in the structure's order.", "The values with spin–orbit coupling rest on a further run, with no atom moved and the spins started along c. All the others leave it out.", "The ground state's two gaps alone don't show whether spin–orbit coupling has inverted the bands.", "Without a U, the gap in r²SCAN+rVV10 of a compound with moments on an open d shell can be several times too narrow.", "The magnetic orders were compared without spin–orbit coupling, which is strong on Ir, and can change which is lowest."], "caution": "Some of these results are doubtful; see the notes after them.", "values": {"magnetic_order": "antiferromagnetic", "kind_of_order_is_decided_in_this_method": false, "net_moment_μB_per_formula_unit": 0.0, "site_moments_μB": {"Ir": [0.49, -0.49], "Br1": [0.09, -0.09]}, "with_spin_orbit": {"sizes_of_spin_moments_μB": {"Ir": 0.33}}, "without_it_on_the_same_k_points": {"sizes_of_spin_moments_μB": {"Ir": 0.5}}, "list_of_orders": [{"order": "the ground state's order (spins opposed in none of the Ir–Ir pairs at 6.43 Å and all at 6.82 Å)", "energy_meV_per_magnetic_atom": -0.9}, {"order": "spins opposed in half of the Ir–Ir pairs at 6.43 Å and all at 6.82 Å", "energy_meV_per_magnetic_atom": -0.8}, {"order": "spins opposed in all of the Ir–Ir pairs at 6.43 Å and all at 6.82 Å", "energy_meV_per_magnetic_atom": -0.6}, {"order": "spins opposed in half of the Ir–Ir pairs at 6.43 Å and none at 6.82 Å", "energy_meV_per_magnetic_atom": -0.3}, {"order": "parallel spins", "energy_meV_per_magnetic_atom": 0}]}, "structure": {"cell": {"a": 8.021, "b": 10.041, "c": 6.817, "beta": 109.26}, "sites": [["Cd", "2a", 0, 0, 0], ["Ir", "2c", 0, 0, 0.5], ["Br", "4i", 0.2677, 0, 0.4028], ["Br", "8j", 0.1264, 0.1731, 0.7719]], "relaxed_in": "r²SCAN+rVV10", "starting_structure": "a calculated one from the Alexandria database"}, "ground_state": {"method": "r²SCAN+rVV10", "program": "The DFT code, and the DFT code for spin–orbit coupling, in r²SCAN's locally collinear form", "energy_above_hull_meV_per_atom": 100}, "notes_on_the_results": {"notes": ["By their coarse meshes of k-points, the list's energies can be several meV off.", "The lowest orders that were compared lie within 1 meV per magnetic atom of each other, so in this method the crystal would order only below about 10 K, if at all, unless other pairs of spins couple more strongly.", "Started from a learned potential's guess instead, DFT relaxes the crystal into another form, with space group C2/m and 29.59 Å³ per atom, which is 19 meV per atom lower, and which the energy above the hull doesn't count. That form is antiferromagnetic, with moments of up to 0.45 μB within atomic spheres.", "The magnetic order is undecided, since the lowest states are too close to rank with confidence. One of them has a net moment of 1.0 μB per formula unit, and the values are for another. Spins are parallel out to 6.43 Å, and opposed in all of the Ir–Ir pairs at 6.82 Å and in none at 8.02 Å. The spins form alternating (001) layers, 6.4 Å apart. With its spins parallel, the net moment is 1.00 μB per formula unit, which counts the spin outside the spheres too.", "This is the lowest state found from 11 collinear starts. The list's distances and energies, per Ir, are from rougher runs with fewer k-points, on the structure relaxed from parallel spins. With the full k-points, and relaxed only where that promised a gain, this state lies 1.0 meV per Ir below parallel spins. Relaxing this order promised next to no gain, so its structure is the one to which the parallel start relaxed. The gap depends on the order: in r²SCAN+rVV10 and on the same k-points, another state, with a net moment of 1.0 μB per formula unit, has a gap that is 0.07 eV narrower. The list leaves out further states, from −0.1 up.", "The two runs' gaps are 0.35 eV with the coupling and 0.22 eV without it. The gap with the coupling is given as it stands, so its difference from the ground state's own gap includes the change of PAW data. The spins' common axis was held where it started, and another may be lower in energy.", "With spin–orbit coupling, Ir's spin density can point many ways within each atom, and r²SCAN has no unique form for that. The run with it takes the locally collinear form, which follows the spin's direction at each point. The gap and Ir's spin can depend strongly on that choice, and on the code. The projected form, which is the DFT code's default and takes only the spin along one axis, tends to give narrower gaps, and the multicollinear form wider ones. None is known to be the most accurate.", "The integral of the spin density's size, whatever its direction, is 1.03 μB per formula unit with the coupling and 1.04 without it."]}}